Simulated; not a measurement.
{"subject": "Segregation of Al as an interstitial to the Σ5 (210)[001] symmetric tilt boundary of TiN (rock salt)", "series": ["Guests as interstitials at the Σ5 (210)[001] symmetric tilt boundary of TiN (rock salt), in which the guest changes", "Al as an interstitial at the grain boundaries of TiN (rock salt), in which the boundary changes"], "method": "Plane-wave PAW r²SCAN, at a cutoff of 510 eV, with no spin–orbit coupling, zero-point energy or entropy. The periodic cell has 208 sites and one guest for every 0.80 nm² of the boundary, 8.5 Å from its images. Its size is fixed, and its second boundary, whose atoms are held, is 13.3 Å away. The learned potential PET-MAD proposed forms at the boundary from 52 starts. r²SCAN relaxed 2 of those forms, mostly the likeliest to be lowest. The perfect crystal, in a cell of 128 sites, was searched likewise. Throughout, the perfect crystal included, the guest is an added atom. It may prefer another sort of site, which isn't compared here. A guest beside a vacancy wasn't tried, and a large one may lie lower there. Relaxations ran to 0.015 eV/Å, looser than the program's default, on 5 k-points with a Gaussian smearing of 0.25 eV. Each energy is a single point on 28 k-points, at a smearing of 0.15 eV, with a search for lower electronic states, extrapolated to no smearing. In those the program solves a few k-points and interpolates to the rest, which isn't its default, and the search's trials take a coarser mesh. The other cells' meshes are about as dense. The other methods are such single points on r²SCAN's lowest structures, scaled to their own volume of TiN: PBEsol (480 eV, lengths × 0.9931) and RPBE (480 eV, lengths × 1.01). Neighbours are an element's atoms up to 1.25 times as far as its nearest. A segregation energy is a form's energy less that of the guest's lowest form in the perfect crystal, so a negative one means that the boundary binds it. The perfect crystal's lowest form was also relaxed in r²SCAN in a cell of 432 sites. That changes its lowest energy by -0.17 eV in r²SCAN, and the segregation energies count from there. PBEsol and RPBE take r²SCAN's change. Whether the guest would dissolve or precipitate isn't tested.", "known_errors": "In our tests on 6 cases in conducting compounds, twice the area moved the lowest segregation energy by 0.03 eV on average (3% of the mean size, and at most 0.05 eV), and the change in the work of separation by 0.02 eV on average (2% of the mean size, and at most 0.03 eV). Harder searches on other potentials found a form over 0.05 eV lower, in the bulk or at the boundary, in 1 of 20 random cases, and on the faces in 1 of 20. The wider cells were of NiAl, RuAl and TiN, the searches were in those, ZrN and TaN, and neither had a silicide or an antisite. An added guest in a conducting compound has many forms. ", "lab_check": "Too few measurements could be compared to pass or fail our segregation energies in conducting compounds. Against the only one, a loosely measured free energy in NiAl, r²SCAN bound the guest too strongly, by 438% of the measured size.", "clean_boundary": {"method": "r²SCAN", "crystal": "rock salt", "sigma": 5, "disorientation_deg": 36.87, "energy_J_m2": 1.81, "excess_volume_A": 0.96, "work_of_separation_J_m2": 2.73, "roomiest_hole_radius_A": 2.38, "roomiest_hole_radius_in_the_bulk_A": 1.83, "repeat_in_coincidence_cells": 1, "found_by": "A search of 659 trials on interatomic potentials, ranked by the learned PET-MAD, varied the grains' slide, the boundary's number of atoms and its repeat, at the crystal's composition. r²SCAN relaxed the lowest candidates, and this is the lowest of those that ended soundly, or the simplest that ties with it."}, "in_the_perfect_crystal": [{"form": "interstitial", "r²SCAN": {"nearest_site_of_the_clean_cell_A": 1.83, "guest_to_neighbours_A": {"N": [1.8, 1.8, 1.8, 1.8], "Ti": [2.27, 2.27, 2.27, 2.27]}, "guest_Voronoi_volume_A3": 6.8, "largest_move_of_the_host_A": 0.44, "guest_Bader_charge_e": 2.43}}], "at_the_boundary": [{"form": "interstitial, 0.5 Å from the plane", "such_places_per_nm2": 9.99, "r²SCAN": {"nearest_site_of_the_clean_cell_A": 1.74, "guest_to_neighbours_A": {"N": [1.86, 1.93]}, "guest_Voronoi_volume_A3": 14.5, "largest_move_of_the_host_A": 0.21, "guest_Bader_charge_e": 0.89, "segregation_energy_eV": -7.36}}, {"form": "on a site of Ti, whose atom it has pushed into a hole, 2.0 Å from the plane", "such_places_per_nm2": 9.99, "r²SCAN": {"site_without_the_guest": {"neighbours": "5 N at a mean 2.07 Å", "Voronoi_volume_A3": 11.9}, "guest_to_neighbours_A": {"N": [1.93, 1.98, 2.0, 2.05, 2.11], "Ti": [2.58, 2.82, 2.86, 2.88, 2.88, 2.96, 2.97, 3.01, 3.06, 3.15]}, "guest_Voronoi_volume_A3": 9.7, "largest_move_of_the_host_but_for_the_pushed_atom_A": 0.21, "guest_Bader_charge_e": 2.41, "segregation_energy_eV": -5.68}}], "lowest_form": {"segregation_energy_eV": {"r²SCAN": -7.36, "PBEsol": -7.56, "RPBE": -6.7}, "agreement": "The methods agree on the sign. In r²SCAN, PBEsol and RPBE the boundary binds the guest. They span 0.86 eV, or 11% of the largest."}, "cohesion": {"method": "The cell is parted at the weakest cut that was found for the clean boundary (others may be as weak) by 13 Å of vacuum, with a dipole correction, and relaxed. The change in the work of separation is the guest's energy on the faces less that in its lowest form at the boundary (Rice and Wang's measure), so a positive one strengthens it and a negative one embrittles it. This is ideal brittle parting, with no plasticity, and it matters only as far as the guest gathers there. r²SCAN relaxed 1 of the potential's forms on the faces.", "lab_check": "Too few measurements could be compared to pass or fail our changes to cohesion in conducting compounds. r²SCAN had the right sign for 0 of 2 guests that mechanical tests find to strengthen NiAl's boundaries, or for 2 of 2 with the guest left where the cut finds it. No other compound was checked.", "with_the_guest_in_its_lowest_form_on_or_just_under_either_face": {"form": "added, 0.8 Å beyond the outermost plane of a face that ends in N and Ti", "r²SCAN": {"guest_to_neighbours_A": {"N": [1.9, 2.09]}, "largest_move_of_the_host_A": 0.13, "guest_Bader_charge_e": 0.66, "change_in_work_function_eV": 0.72, "segregation_energy_eV": -8.46}, "change_in_work_of_separation_eV_per_guest": {"r²SCAN": -1.11, "PBEsol": -0.87, "RPBE": -1.01}, "at_this_coverage": {"r²SCAN": {"J_m2": -0.22, "percent_of_the_clean_work": -8.1}}, "agreement": "The methods agree on the sign. In r²SCAN, PBEsol and RPBE it lowers the work of separation of the boundary. They span 0.24 eV, or 22% of the largest."}, "with_the_guest_left_where_that_cut_finds_it": "the same form"}, "structure": {"about": "The lowest form at the boundary, relaxed in r²SCAN, in Å, from the guest outwards. The boundary is normal to z.", "cell": [[8.464, 0.0, 0.0], [0.0, 9.463, 0.0], [0.0, 0.0, 26.529]], "atoms": "Al 0.00 0.00 0.00; N 0.20 -0.99 -1.57; N 0.20 1.84 -0.56; Ti 0.22 2.08 1.53; Ti 0.21 -0.93 2.46; Ti 0.20 0.92 -2.52; Ti -1.99 -1.00 -1.60; Ti 0.20 -2.75 -0.53; Ti -1.97 1.96 -0.55; Ti 2.36 -1.01 -1.61; Ti 2.34 1.98 -0.56; N -1.93 2.03 1.45; N 0.20 -2.82 1.46; N -1.93 -0.92 2.41; N -1.93 0.92 -2.43; N 2.33 2.03 1.45; N 0.21 1.00 3.30; N 2.31 0.92 -2.40; N -1.92 -2.82 -0.54; N 2.33 -0.92 2.39; Ti -1.91 -2.63 1.46; N 2.31 -2.81 -0.54; Ti 2.32 -2.65 1.47; Ti -1.93 0.90 3.25; Ti 0.19 -1.96 -3.37; Ti 0.18 3.69 -1.58; Ti 2.34 0.90 3.25; N -1.92 -1.94 -3.37; N 0.19 -0.05 -4.34; N 0.19 2.82 -3.37; N -4.04 -0.98 -1.46; N -1.92 3.72 -1.47; N -4.04 1.91 -0.53; N 0.19 -3.83 -2.36; N 2.31 -1.94 -3.36; N 0.20 3.83 2.40; N 2.31 3.73 -1.46; N 0.20 -1.89 4.28; Ti -1.93 -0.01 -4.34; Ti -4.04 0.84 -2.37; Ti -4.03 2.08 1.48; Ti -1.93 2.78 -3.39; Ti -4.03 -0.97 2.52; Ti -4.04 -2.72 -0.56; Ti -1.92 -3.88 -2.31; Ti 2.32 -0.01 -4.33; Ti -1.90 3.77 2.51; Ti 2.31 2.78 -3.39; Ti 0.20 -3.79 3.24; Ti -1.89 -1.90 4.29; N -4.03 -2.73 1.44; Ti 2.31 -3.89 -2.31; Ti 2.31 3.78 2.52; Ti 0.20 2.86 4.31; Ti 0.20 0.05 5.19; Ti 2.30 -1.90 4.29; N -4.03 0.98 3.27; N -1.92 -3.74 3.27; N -1.91 2.86 4.26; N 2.32 -3.74 3.27; N -1.91 0.02 5.20; Ti 0.19 1.89 -5.25; Ti -4.04 -1.97 -3.39; N 2.32 2.86 4.26; N 2.32 0.02 5.20; Ti -4.03 3.70 -1.61; N -4.04 -0.04 -4.31; N -1.92 1.87 -5.29; N -4.04 2.80 -3.36; N 0.19 -2.87 -5.28; N -4.03 3.82 2.36; N -4.04 -3.82 -2.37; N 2.31 1.87 -5.29; N -4.03 -1.87 4.25; Ti -1.92 -2.86 -5.24; Ti 0.20 -0.96 -6.20; Ti 0.19 4.71 -4.30; Ti 2.32 -2.86 -5.23; Ti -4.03 -3.83 3.23; N 0.20 1.91 6.18; Ti -4.03 2.85 4.29; N -1.92 -0.97 -6.21; Ti -4.03 0.06 5.21; N -1.92 4.70 -4.30; N 2.31 -0.97 -6.21; Ti -1.91 1.93 6.13; Ti 0.20 -2.82 6.14; N 2.31 4.70 -4.29; Ti 2.31 1.93 6.13; Ti -4.04 1.89 -5.24; N 0.20 -4.71 5.21; N -1.91 -2.82 6.18; N 0.20 -0.93 7.09; N 2.32 -2.82 6.18; N 0.20 0.93 -7.12; N -4.04 -2.87 -5.29; N 0.20 3.77 -6.21; Ti -1.92 -4.68 5.22; Ti 2.33 -4.68 5.22; Ti -1.92 -0.93 7.10; Ti -4.04 -0.97 -6.20; Ti -1.92 0.92 -7.17; Ti -1.92 3.77 -6.21; Ti 2.32 -0.93 7.10; Ti -4.04 4.73 -4.31; Ti 2.32 0.92 -7.17; N -4.03 1.91 6.18; Ti 2.31 3.77 -6.21; Ti -4.03 -2.81 6.13; Ti 0.20 3.80 7.11; N -4.03 -4.71 5.20; Ti 0.20 -3.81 -7.17; Ti 0.20 0.95 8.06; N -4.03 -0.93 7.09; N -4.03 0.93 -7.11; N -1.91 3.80 7.10; N -1.91 0.96 8.01; N -1.92 -3.80 -7.11; N -4.04 3.77 -6.20; N 0.20 -1.91 -8.10; N 2.32 3.80 7.10; N 2.31 -3.80 -7.11; N 2.32 0.96 8.01; Ti -1.91 -1.94 -8.08; Ti 0.20 2.79 -8.09; Ti 2.31 -1.95 -8.08; N -1.92 2.83 -8.10; N 0.20 -3.77 8.02; N 2.31 2.83 -8.10; Ti -4.03 3.80 7.10; Ti 0.20 0.01 -9.01; Ti -4.03 0.95 8.06; Ti -4.04 -3.82 -7.16; Ti -1.91 -3.78 8.06; Ti 0.20 -1.92 8.98; Ti 2.32 -3.78 8.06; N -1.92 0.00 -9.04; N -4.03 -1.90 -8.10; N 2.32 0.00 -9.04; N -1.91 -1.88 8.99; N 0.20 2.85 9.00; Ti -4.03 2.79 -8.08; N 2.32 -1.88 8.99; Ti -1.92 2.81 8.98; Ti 2.32 2.81 8.98; N -4.03 -3.77 8.01; Ti -4.03 0.02 -9.01; N 0.20 0.02 9.93; Ti -4.03 -1.92 8.98; Ti -1.91 0.04 9.90; Ti 2.32 0.04 9.90; N 0.20 1.88 -10.02; N 0.20 4.73 -9.04; N -4.03 2.85 8.99; Ti -1.92 -4.71 -9.01; Ti -1.92 1.98 -10.05; Ti 2.31 -4.71 -9.01; Ti 0.20 -2.76 -10.06; Ti 2.32 1.98 -10.05; N -1.92 -2.85 -10.02; N 2.32 -2.85 -10.02; N -4.03 0.02 9.93; Ti 0.20 -4.70 9.90; N -4.03 1.88 -10.02; N -4.03 4.73 -9.04; N 0.20 -0.94 -10.94; Ti -1.92 -0.90 -10.78; Ti 2.32 -0.90 -10.78; Ti 0.20 1.98 10.94; N -1.92 -4.71 9.93; Ti -4.03 -2.75 -10.06; N -1.91 1.89 10.91; N 2.32 -4.71 9.93; N 0.20 -2.84 10.91; N 2.32 1.89 10.91; Ti 0.20 3.83 -10.78; Ti -1.91 -2.75 10.95; Ti 2.32 -2.75 10.95; Ti -4.03 -4.69 9.90; N -4.03 -0.94 -10.94; Ti 0.20 -0.89 11.67; N -1.92 3.79 -10.94; N 2.32 3.79 -10.94; Ti -4.03 1.98 10.94; Ti 0.20 0.79 -11.80; N -4.03 -2.84 10.91; N -1.92 -0.94 11.83; N -1.92 0.88 -11.84; N 2.32 -0.94 11.83; N 2.32 0.88 -11.84; Ti -4.03 3.83 -10.78; Ti -4.03 -0.89 11.67; N 0.20 3.79 11.83; Ti -1.92 3.84 11.67; N 0.20 -3.85 -11.84; Ti -4.03 0.79 -11.80; Ti 2.32 3.84 11.67; Ti -1.92 -3.94 -11.80; Ti 2.32 -3.94 -11.80; N 0.20 0.88 12.73; Ti -1.92 0.79 12.70; Ti 2.32 0.79 12.70; N -4.03 3.79 11.83; N -4.03 -3.85 -11.84; Ti 0.20 -3.94 12.70; N -4.03 0.88 12.73; N -1.92 -3.85 12.73; N 2.32 -3.85 12.73; Ti -4.03 -3.94 12.70"}, "run_times": ["relaxations with the learned potential PET-MAD, which propose the guest's sites, 4 runs (128 to 208 atoms): 132 to 555 s each on 16 vCPUs (AMD EPYC, Intel Xeon).", "r²SCAN relaxation, 7 runs (128 to 209 atoms): 115 to 1,056 s each on 8 vCPUs (AMD EPYC, AMD EPYC 9755).", "r²SCAN single point, with a search for lower electronic states, in the DFT code (128 atoms): 31 s on one H200.", "r²SCAN single point, with a search for lower electronic states, in the DFT code, 5 runs (128 to 209 atoms): 316 to 3,373 s each on 16 vCPUs (AMD EPYC, Intel Xeon).", "PBEsol stresses of the perfect crystal, for its lattice, in the DFT code (2 atoms): 5 s on 16 vCPUs (AMD EPYC).", "PBEsol single point, with a search for lower electronic states, in the DFT code, 2 runs (129 to 208 atoms): 158 to 1,043 s each on 16 vCPUs (AMD EPYC).", "PBEsol single point, with a search for lower electronic states, in the DFT code (128 atoms): 26 s on one H200.", "RPBE stresses of the perfect crystal, for its lattice, in the DFT code (2 atoms): 5 s on 16 vCPUs (AMD EPYC).", "RPBE single point, with a search for lower electronic states, in the DFT code, 2 runs (129 to 208 atoms): 153 to 702 s each on 16 vCPUs (AMD EPYC).", "RPBE single point, with a search for lower electronic states, in the DFT code (128 atoms): 25 s on one H200.", "PBEsol single point, with a search for lower electronic states, in the DFT code, 3 runs (208 to 209 atoms): 31 to 50 s each on one H100.", "RPBE single point, with a search for lower electronic states, in the DFT code, 3 runs (208 to 209 atoms): 35 to 40 s each on one H100.", "r²SCAN relaxation, 4 runs (208 to 433 atoms): 19 to 25 s each on one H100.", "r²SCAN single point, with a search for lower electronic states, in the DFT code, in which at least one calculation stopped for want of memory: 200 s on 16 vCPUs (AMD EPYC 9755).", "r²SCAN single point, with a search for lower electronic states, in the DFT code, 5 runs (129 to 433 atoms): 51 to 138 s each on one H100."]}